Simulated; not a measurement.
{"title": "On fluorinated monoclinic HfO₂(-111), with 18.3 F per nm², one Hf atom takes 1 DME", "sort": "ligand addition", "process": "A model of a step in thermal atomic layer etching. Materials and reagents are varied systematically, so this pair needn't be a known or workable etch.", "surface": "fluorinated monoclinic HfO₂(-111), with 18.3 F per nm². The reacting atom is one of the top Hf atoms, chosen for its bonds to F. As prepared it has 5 F and 3 O as neighbours, of which 1 F is terminal. But the starting surface here is a rebuilt form that a search found, 1.19 eV below the prepared one in r²SCAN+rVV10, in which the Hf atom has already come out onto the surface, 6.3 Å from its site, and has 6 F as neighbours. An O and an F have also traded sites 8 Å from that atom, which gives 0.2 eV of that gain.", "notation": "Each energy is that of its equation's right side less the left, so it's negative where energy is released. What isn't in square brackets is a gas. DME is 1,2-dimethoxyethane.", "series": [{"series": "On fluorides and fluorinated surfaces, a metal atom takes 1 DME", "what_changes": "the surface", "here": "fluorinated monoclinic HfO₂(-111), with 18.3 F per nm²"}, {"series": "On fluorinated monoclinic HfO₂(-111), with 18.3 F per nm², one Hf atom takes 1 of a neutral base", "what_changes": "the ligand", "here": "DME"}], "method": {"slab": "The slab was cut from the bulk crystal, with 3 trilayers, of which the lowest is held. Some of the top layer's O were each exchanged for two F, at places that were sought with the learned potential PET-MAD and ranked in r²SCAN+rVV10. That layer is an oxyfluoride, with about a quarter of the F below the surface. Its back has the same ending, which is held too. For this record DFT relaxed all but the 48 held atoms of the slab's 132 (Hf₃₆O₄₈F₄₈), in a periodic cell of 11.87 by 12.09 Å at 114° (1.31 nm²) that is 30 Å high.", "dft": "Plane-wave PAW DFT in our DFT code, with a cutoff of 570 eV (around which the plane waves fade out), the Γ point alone, Gaussian smearing of 0.02 eV and a dipole correction. Each gas is one molecule in a box, at the same cutoff. Structures were converged on r²SCAN+rVV10's own forces, to 0.03 eV/Å unless a doubt says otherwise, by our optimiser, in which a learned potential only chooses the next point. Each energy is then a single point with a search for lower electronic states, magnetic ones included. The values in HSE06-D3(BJ), rev-vdW-DF2, RPBE and ωB97M-V are such single points on r²SCAN+rVV10's structures, and not those methods' own minima or saddles. RPBE has no dispersion term, so can put a state that dispersion binds, as it does a large adsorbed molecule, far too high.", "search": "Each changed surface was searched with the potential PET-MAD-S 1.6, learned from r²SCAN without spin, with D3(BJ) added, in 624 to 816 relaxations from random starts, short hot dynamics, ligands placed anew and hops of anions. Only forms in which every ligand is whole and bonded to the reacting atom, and no other metal atom has moved by over 1.6 Å, were counted. Those counts include a deeper search, from new starts and with more moves of anions, for the starting surface, the surface with 1 DME on its Hf atom and the surface without its Hf atom and 4 F. The prepared surface stays the start unless DFT puts another form over 0.1 eV lower. A further search began from a form of the state before that DFT had relaxed. More starts were then made from these states' forms and their relatives' (with other ligands, or more or fewer, on this slab or a like one), and most were first relaxed and ranked with a second learned potential. Such a start led DFT to the given form of [the starting surface] and [the surface without its Hf atom and 4 F]. This record's counts and times leave out that ranking, and the starts that weren't kept. Molecules' shapes and spins were searched with the learned potential OrbMol-v2. DFT relaxed the lowest one or few of each, and its own lowest is given. A lower form may exist."}, "known_errors": ["This sort of step hasn't been checked against measurements on surfaces.", "A search with twice the effort and another seed led DFT to a form of one of the changed surfaces over 0.1 eV lower in 11 of 46 repeated cases (by up to 1.33 eV). Those repeats were made without any deeper search. On halides, slabs with 1.5 to 2.1 times the atoms changed 12 cases' energies by 0.076 eV on average (2.1% of their mean size), and by at most 0.22. VASP, on the same structures and where it found the same total moments, changed 26 cases' energies by 0.035 eV on average (1.3% of their mean size), and by at most 0.18. A finer k-mesh changed 24 cases' energies by 0.007 eV on average (0.2% of their mean size), and by at most 0.08.", "With two or more ligands on the atom, one search alone can miss a far lower form. ", "Molecules and crystals passed our check of the changes between like cases, against measured or tabulated enthalpies, which include the vibrations that these energies lack. r²SCAN+rVV10's mean errors, with their shares of the enthalpies' mean size, were 0.17 eV (5%) for 19 sublimations of halides, 0.10 eV (9%) for 13 gaseous dimers and adducts, 0.31 eV (33%) for 9 gas reactions that each exchange two to four F for Cl (half of it from InF₃ alone) and 0.33 eV (35%) for 4 reactions that form gaseous acetylacetonates. In the first two groups its values mostly lie above the enthalpies. On r²SCAN+rVV10's structures the four shares were 4, 8, 50 and 52% in HSE06-D3(BJ); 11, 10, 39 and 46% in rev-vdW-DF2; 43, 42, 41 and 53% in RPBE; 4, 5, 35 and 24% in ωB97M-V.", "Energies are electronic ones, extrapolated to no smearing, with no zero-point, thermal or entropy terms and no spin–orbit coupling. They hold for this slab and coverage, and the slab's size wasn't varied for this case.", "These are differences between minima. No barrier was calculated, nor any decomposition of the ligands, and each gas is the one written molecule, though some would condense or form larger ones."], "doubts": ["Some of these results are doubtful; see the notes after them."], "values": [{"quantity": "energy to take up the last ligand", "definition": "[the starting surface] + DME → [the surface with 1 DME on its Hf atom]", "eV": {"r²SCAN+rVV10": -2.39, "HSE06-D3(BJ)": -2.14, "rev-vdW-DF2": -1.83, "RPBE": 0.17, "ωB97M-V": -2.42}, "agreement": "The 4 methods with dispersion agree on the sign, and span 0.59 eV, or 25% of r²SCAN+rVV10's value. RPBE, without dispersion, has the opposite sign to r²SCAN+rVV10."}, {"quantity": "energy for the atom to leave with its ligands", "definition": "[the surface with 1 DME on its Hf atom] → [the surface without its Hf atom and 4 F] + HfF₄(DME)", "eV": {"r²SCAN+rVV10": 3.65, "HSE06-D3(BJ)": 3.48, "rev-vdW-DF2": 2.79, "ωB97M-V": 3.77}}, {"quantity": "energy for the atom to leave as its plain halide", "definition": "[the starting surface] → [the surface without its Hf atom and 4 F] + HfF₄", "eV": {"r²SCAN+rVV10": 2.78, "HSE06-D3(BJ)": 2.59, "rev-vdW-DF2": 2.19, "RPBE": 1.03, "ωB97M-V": 2.87}, "agreement": "The 4 methods with dispersion agree on the sign, and span 0.68 eV, or 24% of r²SCAN+rVV10's value. RPBE, without dispersion, has the same sign as r²SCAN+rVV10."}, {"quantity": "energy of the whole removal from this site", "definition": "[the starting surface] + DME → [the surface without its Hf atom and 4 F] + HfF₄(DME)", "eV": {"r²SCAN+rVV10": 1.27, "HSE06-D3(BJ)": 1.34, "rev-vdW-DF2": 0.96, "RPBE": 0.54, "ωB97M-V": 1.34}, "agreement": "The 4 methods with dispersion agree on the sign, and span 0.38 eV, or 30% of r²SCAN+rVV10's value. RPBE, without dispersion, has the same sign as r²SCAN+rVV10."}], "notes": ["With 1 DME, 1 of the surface's own O has changed site. That state's energy includes this, on which the methods can differ much."], "states": {"about": "All of these are r²SCAN+rVV10's, unless a key names another method. An atom's number is its place in the cell, and a bonded neighbour is any atom within about 1.3 times the sum of the covalent radii. A slab's gap and edges are those of the whole thin slab at its k-points, surface states and underside included, so they aren't the material's own. Where a molecule has no bound empty level, its LUMO is a state of its box. The dipole is the whole cell's, and is positive where its positive end is on top. Numbers differ from state to state. Positions are those of the reacting atom, its ligands and their bonded neighbours, or of the atoms around a vacancy, with the vacuum along +z.", "each": [{"state": "the starting surface", "formula": "Hf₃₆O₄₈F₄₈", "other_starts_relaxed_by_dft_lie_higher_by_eV": [0.22, 0.35, 0.62, 0.67, 0.68, 0.76, 0.77, 0.9, 1.19], "bonded_neighbours_Å": {"Hf112": "F127 1.88, F131 1.89, F95 1.89, F125 2.19, F130 2.20, F128 2.22"}, "bonds_that_tie_it_to_the_surface_Å": {"Hf112": [2.19, 2.2, 2.22]}, "bader_charges_e": {"Hf112": 2.85}, "gap_eV": {"r²SCAN+rVV10": 5.09, "HSE06-D3(BJ)": 6.27}, "band_edges_from_the_vacuum_eV": {"r²SCAN+rVV10": {"highest_filled": -9.91, "lowest_empty": -4.83}, "HSE06-D3(BJ)": {"highest_filled": -10.78, "lowest_empty": -4.51}}, "dipole_e_Å": -0.24, "positions_Å": "F95 0.26 -3.77 18.75; Hf112 -0.50 -2.18 18.07; F125 -1.22 -0.74 16.59; F127 -1.98 -1.86 19.19; F128 0.85 -2.43 16.33; F130 -1.84 -3.41 16.84; F131 0.70 -0.86 18.68"}, {"state": "the surface with 1 DME on its Hf atom", "formula": "Hf₃₆C₄H₁₀O₅₀F₄₈", "other_starts_relaxed_by_dft_lie_higher_by_eV": [0.04, 0.31, 1.42, 1.43, 1.66, 2.04, 2.08, 2.21], "bonded_neighbours_Å": {"Hf112": "F122 1.90, F116 1.90, F130 2.12, F121 2.15, F117 2.17, O137 2.24, O133 2.26"}, "bonds_that_tie_it_to_the_surface_Å": {"Hf112": [2.12, 2.15, 2.17]}, "ligands'_bonds_to_metal_atoms_Å": ["DME: O133–Hf112 2.26, O137–Hf112 2.24"], "rise_from_its_starting_place_Å": -0.06, "bader_charges_e": {"Hf112": 2.86, "O133": -1.14, "O137": -1.15, "sum over the ligands": 0.21}, "gap_eV": {"r²SCAN+rVV10": 4.85, "HSE06-D3(BJ)": 6.06}, "band_edges_from_the_vacuum_eV": {"r²SCAN+rVV10": {"highest_filled": -7.81, "lowest_empty": -2.96}, "HSE06-D3(BJ)": {"highest_filled": -8.7, "lowest_empty": -2.64}}, "dipole_e_Å": 1.15, "positions_Å": "Hf112 -0.33 -1.89 18.01; F116 -1.90 -1.55 19.01; F117 -1.07 -0.59 16.45; F121 0.86 -2.44 16.30; F122 0.10 -3.47 18.97; F130 -1.61 -3.14 16.87; O133 0.00 0.21 18.77; C134 -1.03 1.23 18.63; C135 1.33 0.78 18.78; C136 2.23 -0.31 19.26; O137 1.81 -1.50 18.56; C138 2.80 -2.55 18.60; H139 -0.85 1.79 17.72; H140 -1.98 0.72 18.61; H141 -0.97 1.88 19.50; H142 1.57 1.12 17.78; H143 1.34 1.63 19.47; H144 3.27 -0.09 18.99; H145 2.14 -0.49 20.33; H146 2.39 -3.41 18.08; H147 3.70 -2.19 18.11; H148 2.99 -2.82 19.64"}, {"state": "DME", "formula": "C₄H₁₀O₂", "bader_charges_e": {"O5": -1.12}}, {"state": "the surface without its Hf atom and 4 F", "formula": "Hf₃₅O₄₈F₄₄", "other_starts_relaxed_by_dft_lie_higher_by_eV": [0.29, 0.32, 0.35, 0.35, 0.69, 0.93, 1.0, 1.0, 1.02, 1.18], "bonded_neighbours_Å": {"F124": "Hf105 1.89", "F126": "Hf111 1.89", "F121": "Hf103 1.89", "Hf105": "F124 1.89, F100 2.22, O93 2.11, O110 2.14, O88 2.18, O86 2.21, O80 2.23", "F123": "Hf106 1.90", "Hf112": "F127 1.87, F116 2.10, F99 2.22, F113 2.43, O85 2.05, O110 2.12, O88 2.14", "Hf106": "F123 1.90, F119 2.18, O89 2.10, O108 2.12, O85 2.14, O91 2.23, O79 2.27"}, "gap_eV": {"r²SCAN+rVV10": 5.04, "HSE06-D3(BJ)": 6.23}, "dipole_e_Å": -0.01, "positions_Å": "Hf105 -3.50 9.35 14.50; Hf106 2.61 13.06 14.53; Hf112 -0.61 10.79 15.18; F121 -6.46 10.78 16.63; F123 2.82 12.85 16.41; F124 -3.72 9.42 16.38; F126 -7.11 7.24 16.94"}, {"state": "HfF₄(DME)", "formula": "HfC₄H₁₀O₂F₄", "bonded_neighbours_Å": {"Hf1": "F3 1.91, F2 1.91, F5 1.95, F4 1.95, O6 2.35, O10 2.35"}, "bader_charges_e": {"Hf1": 2.81, "F2": -0.72, "F3": -0.72, "F4": -0.75, "F5": -0.75, "O6": -1.14, "O10": -1.14}, "homo_lumo_gap_eV": {"r²SCAN+rVV10": 7.4, "HSE06-D3(BJ)": 8.04}, "positions_Å": "Hf1 9.29 8.75 9.90; F2 9.65 9.58 11.58; F3 10.20 7.07 9.87; F4 10.52 9.78 8.80; F5 7.49 8.09 10.26; O6 8.41 8.32 7.77; C7 8.05 6.95 7.52; C8 7.34 9.21 7.47; C9 7.79 10.60 7.83; O10 8.03 10.62 9.25; C11 8.54 11.88 9.69; H12 8.92 6.35 7.78; H13 7.21 6.67 8.16; H14 7.80 6.83 6.47; H15 6.45 8.92 8.05; H16 7.11 9.16 6.40; H17 8.71 10.86 7.31; H18 7.00 11.33 7.59; H19 9.49 12.09 9.19; H20 8.69 11.80 10.76; H21 7.81 12.66 9.46"}, {"state": "HfF₄", "formula": "HfF₄", "bonded_neighbours_Å": {"Hf1": "F5 1.89, F2 1.89, F4 1.89, F3 1.89"}, "bader_charges_e": {"Hf1": 2.78, "F5": -0.69}}]}, "notes_on_the_results": {"doubts": ["In the surface with 1 DME on its Hf atom, 4 atoms that lay over 6 Å from the site have moved by over 0.9 Å, so its energy includes a wider rearrangement, and may depend on the cell."]}, "run_times": ["r²SCAN+rVV10 relaxation in our DFT code, with the learned potential PET-MAD choosing the steps, 35 runs (127 to 148 atoms): 49 to 322 s each on 16 vCPUs (AMD EPYC, AMD EPYC 9755, Intel Xeon).", "r²SCAN+rVV10 single point in our DFT code, with a search for lower electronic states, 35 runs (127 to 148 atoms): 107 to 607 s each on 16 vCPUs (AMD EPYC, AMD EPYC 9755, Intel Xeon, Intel Xeon 6975P-C).", "search for low forms with the learned potential PET-MAD and D3(BJ), 9 runs (127 to 148 atoms): 1,210 to 7,821 s each on 16 vCPUs (AMD EPYC, Intel Xeon).", "search for low forms with the learned potential PET-MAD and D3(BJ), 2 runs (132 atoms): 2,645 to 3,143 s each on 32 vCPUs (AMD EPYC).", "rev-vdW-DF2 single point in our DFT code, with a search for lower electronic states, 4 runs (127 to 148 atoms): 71 to 145 s each on 16 vCPUs (AMD EPYC, AMD EPYC 9755, Intel Xeon).", "RPBE single point in our DFT code, with a search for lower electronic states, 4 runs (127 to 148 atoms): 51 to 357 s each on 16 vCPUs (AMD EPYC, AMD EPYC 9755, Intel Xeon).", "HSE06-D3(BJ) single point in our DFT code, with a search for lower electronic states, 4 runs (127 to 148 atoms): 23 to 26 s each on one H100.", "ωB97M-V single point in our DFT code, with a search for lower electronic states, 4 runs (127 to 148 atoms): 56 to 71 s each on one H100.", "search for a molecule's low forms with the learned potential OrbMol-v2, 3 runs (5 to 21 atoms): 16 to 78 s each on 8 vCPUs (AMD EPYC, Intel Xeon).", "r²SCAN+rVV10 relaxation of a molecule in our DFT code, with the learned potential OrbMol-v2 choosing the steps, 3 runs (5 to 21 atoms): 21 to 98 s each on 16 vCPUs (AMD EPYC, Intel Xeon).", "r²SCAN+rVV10 single point of a molecule in our DFT code, with a search for lower electronic states, 2 runs (5 to 16 atoms): 47 to 57 s each on 8 vCPUs (AMD EPYC).", "rev-vdW-DF2 single point of a molecule in our DFT code, with a search for lower electronic states, 2 runs (5 to 16 atoms): 22 to 30 s each on 8 vCPUs (AMD EPYC).", "RPBE single point of a molecule in our DFT code, with a search for lower electronic states, 2 runs (5 to 16 atoms): 11 to 15 s each on 8 vCPUs (AMD EPYC).", "HSE06-D3(BJ) single point of a molecule in our DFT code, with a search for lower electronic states, 2 runs (5 to 16 atoms): 11 to 13 s each on one H200.", "ωB97M-V single point of a molecule in our DFT code, with a search for lower electronic states (16 atoms): 20 s on one H200.", "r²SCAN+rVV10 single point of a molecule in our DFT code, with a search for lower electronic states (21 atoms): 96 s on 16 vCPUs (AMD EPYC 9755).", "rev-vdW-DF2 single point of a molecule in our DFT code, with a search for lower electronic states (21 atoms): 66 s on 16 vCPUs (Intel Xeon).", "RPBE single point of a molecule in our DFT code, with a search for lower electronic states (21 atoms): 43 s on 16 vCPUs (Intel Xeon).", "HSE06-D3(BJ) single point of a molecule in our DFT code, with a search for lower electronic states (21 atoms): 12 s on one H100.", "ωB97M-V single point of a molecule in our DFT code, with a search for lower electronic states, 2 runs (5 to 21 atoms): 17 to 32 s each on one H100."]}